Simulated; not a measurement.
{"material": "amorphous SiO₂/largely crystalline HfO₂ with an oxide layer of 75% Ti and 25% Eu", "family": "dipole layers between amorphous silica and largely crystalline hafnia", "design": {"dopant": "Eu", "codopant": "Ti", "share": 75}, "added_cations_1e14_per_cm2": {"Eu": 1.81, "Ti": 5.44}, "method": "Learned potentials made this structure. NEP89 quenched the two films, and PET-MAD relaxed them, and then, with every mass set to 25 u, melted the middle of the stack at 5000 K, held it at 3200 K for 4.5 ps, cooled it to 1400 K in 9 ps and then to 100 K, and relaxed it. r²SCAN in VASP at 420 eV (PAW, Γ point, dipole correction) then relaxed it for up to 12 steps, towards 0.12 eV/Å. Atoms tagged 0 stayed where the potentials put them, and those tagged 2 moved as one body. A threshold shift is the vacuum step of a blank, which is the same stack with a layer of HfO₂, less this stack's. The learned potential is poor for open 4f shells, so it melted Y in place of Eu, and only the DFT relaxation tells the two apart. There Eu is trivalent, with its 4f electrons held in the core, so their levels are left out of the gap. Our DFT code has no PAW file of Eu, Gd or Yb with 4f in the core, so VASP calculated these cells. The undoped ones are our DFT code's.", "check_against_measurements": "This method missed its check: for six elements, differences between mean shifts were 0.32 V off, where 0.25 was allowed and predicting no change gives 0.44. That supports a large change's direction, and not its size. The other quantities are unchecked. No measured shift was compared for Eu. Measured with Ti alone, in other stacks: about +0.25 V for 1 nm of its oxide (Maeng et al., Applied Physics Letters 96, 082905, 2010).", "limits": "There is no silicon channel, gate metal or fixed charge, and the layer was put at the interface by hand. The potentials have no explicit long-range electrostatics. PET-MAD's energies favour large dipoles more than r²SCAN's do, so it probably exaggerates differences between layers. The slab's free faces can set its gap. The melt's height is fixed by an assumed volume for each oxide, which the added thickness mostly repeats.", "note": "This is one small glass. Its step scatters from glass to glass by 0.6 to 1.2 V, depending on the layer, so only the mean of many is a prediction. A state's shares are of its weight inside VASP's PAW spheres, and another division would give other shares.", "zero_of_the_shifts": "The blank only adds HfO₂ to HfO₂, which should shift nothing, yet its vacuum step lies 0.26 ± 0.05 V from that of the stack with no layer, for an unknown cause. So the zero of these shifts is unsure by about that much, and those from the blank were mostly more negative than the measured ones. This layer's mean shift is negative from the blank and positive from the stack with no layer, so the calculation doesn't show which way it moves a threshold.", "threshold_shift_of_all_cells_V": {"mean": -0.197, "standard_error": 0.057, "cells": 125, "mean_from_the_stack_with_no_layer": 0.061}, "r2SCAN": {"vacuum_step_hafnia_less_silica_eV": -1.688, "slab_gap_eV": 3.116, "highest_filled_state_shares": {"O": 0.9, "Si": 0.01, "Hf": 0.01, "Ti": 0.04, "Eu": 0.05}, "lowest_empty_state_shares": {"O": 0.09, "Si": 0.0, "Hf": 0.08, "Ti": 0.82, "Eu": 0.01}, "threshold_shift_V": 0.421, "largest_force_left_eV_per_angstrom": 0.113, "dopants": {"Eu": {"effective_coordination_number": 4.9, "oxygen_bond_angstrom": 2.294, "share_of_its_oxygens_on_Si": 0.67, "share_of_its_oxygens_on_Hf": 0.11}, "Ti": {"effective_coordination_number": 4.32, "oxygen_bond_angstrom": 1.869, "share_of_its_oxygens_on_Si": 0.42, "share_of_its_oxygens_on_Hf": 0.42}}, "Si_O_Si_bridges": 42, "oxygens_on_one_Si": 12, "O_O_bonds": 0}, "structure_from_the_learned_potentials": {"cell_angstrom": [10.5, 10.5, 29.0], "elements": "O O Si O O O O O O Si Si O Si Si Si O O O Si O O O Si O O O Si Si O O Si O O O Si O Si O O Si O O O O O Si O Si O Si Si O O Si Si Si O O O O O Si O O O O Si Si O O O O Hf O O Hf Hf O O Hf O O O Hf O O O O O O O O O Hf O O O Hf Hf O O Hf O Hf O O Hf O Hf O Hf O O O Hf O Hf Hf O O O O O Hf Hf O Hf Hf Hf Hf O O O O O O Hf O O O O Hf O O Ti O O Ti O O Eu O O Ti Ti O O O O O Ti O Eu O O Ti O", "tags": "01111011100000101111101111100001011011100010001001100011011011101101010121122121111122211211222211222111122221212111122222112112111111221122222211111111111111111111111", "positions_angstrom": [[4.499, 5.243, 8.122], [1.991, 2.634, 9.825], [4.842, 4.085, 11.69], [4.838, 9.097, 11.897], [2.32, 8.312, 11.836], [5.368, 9.921, 7.952], [7.354, 4.337, 13.806], [9.332, 10.4, 10.214], [8.058, 5.878, 11.443], [0.792, 3.009, 8.773], [7.914, 2.068, 6.499], [8.447, 5.785, 8.632], [2.76, 0.124, 5.758], [0.438, 2.083, 5.988], [7.841, 6.491, 9.951], [2.792, 8.955, 5.345], [1.597, 3.578, 12.26], [8.574, 7.921, 9.829], [0.679, 4.708, 12.92], [6.252, 6.509, 9.699], [10.167, 8.429, 11.845], [0.823, 3.657, 5.604], [3.613, 8.615, 10.918], [6.093, 1.114, 9.933], [7.516, 9.157, 11.75], [8.174, 1.875, 11.427], [0.114, 0.668, 13.459], [3.788, 9.513, 8.146], [1.086, 4.467, 8.054], [6.609, 2.054, 5.494], [2.963, 7.455, 6.176], [3.898, 7.316, 10.019], [4.731, 3.863, 5.868], [4.374, 2.538, 14.38], [4.724, 6.043, 9.534], [4.02, 1.155, 5.34], [2.309, 2.419, 11.402], [0.881, 6.075, 12.06], [0.08, 2.944, 18.483], [8.201, 5.135, 7.175], [9.337, 1.757, 5.745], [6.716, 5.608, 6.606], [0.156, 1.338, 11.912], [8.079, 3.522, 7.203], [2.84, 0.066, 7.377], [6.01, 0.874, 8.368], [4.181, 4.962, 10.565], [5.057, 2.26, 6.026], [9.622, 5.495, 6.405], [9.549, 1.432, 10.74], [6.593, 1.894, 11.258], [3.342, 8.028, 7.653], [1.396, 0.926, 5.298], [5.08, 5.308, 6.593], [0.954, 7.656, 12.459], [8.361, 5.392, 12.97], [7.493, 1.018, 7.689], [1.121, 7.607, 14.09], [3.916, 2.761, 11.686], [1.676, 6.366, 6.192], [6.267, 3.488, 11.202], [6.265, 8.746, 12.679], [9.962, 2.607, 9.668], [4.261, 6.503, 5.795], [3.416, 9.715, 9.728], [9.586, 4.254, 12.725], [0.707, 5.04, 6.542], [8.932, 9.007, 10.969], [0.707, 1.94, 7.57], [2.624, 0.957, 12.06], [5.08, 1.998, 7.639], [5.868, 1.17, 12.501], [9.007, 4.921, 22.163], [5.67, 7.695, 19.469], [9.072, 0.271, 20.003], [3.755, 2.334, 23.268], [7.255, 2.335, 23.27], [7.829, 1.598, 15.319], [5.504, 6.283, 23.643], [1.996, 9.121, 18.249], [2.1, 2.495, 19.922], [7.287, 9.89, 18.499], [9.114, 5.125, 19.912], [9.207, 9.327, 18.116], [0.251, 9.057, 21.887], [9.008, 3.478, 23.692], [3.755, 9.056, 21.884], [3.601, 0.049, 17.896], [5.448, 2.435, 19.385], [3.759, 6.335, 21.685], [5.408, 5.592, 15.566], [8.858, 7.69, 19.42], [7.25, 9.055, 21.886], [9.0, 10.169, 22.17], [7.253, 6.336, 21.685], [9.001, 1.035, 23.643], [1.982, 5.184, 20.061], [0.267, 6.588, 19.464], [5.503, 10.173, 22.173], [7.26, 3.806, 21.877], [2.004, 3.476, 23.686], [0.398, 1.297, 19.622], [5.342, 10.464, 20.004], [4.331, 1.448, 16.177], [5.783, 0.292, 16.631], [0.256, 6.337, 21.683], [5.508, 4.923, 22.162], [5.504, 1.038, 23.649], [0.252, 7.58, 23.273], [1.96, 7.689, 19.784], [3.754, 7.581, 23.273], [6.151, 8.018, 16.566], [8.999, 8.724, 23.698], [5.482, 5.199, 20.068], [1.968, 3.954, 18.468], [6.384, 9.492, 14.131], [7.224, 6.479, 19.62], [0.254, 2.333, 23.267], [2.003, 6.281, 23.639], [3.758, 3.805, 21.875], [2.003, 1.034, 23.64], [0.251, 1.086, 21.684], [7.181, 5.156, 18.118], [7.114, 1.062, 19.571], [7.25, 7.58, 23.274], [1.863, 9.186, 16.247], [5.479, 4.04, 18.149], [2.003, 10.168, 22.168], [5.389, 9.219, 17.907], [3.806, 6.63, 19.534], [3.683, 7.985, 18.014], [9.151, 4.499, 16.51], [5.646, 3.121, 16.385], [2.033, 10.436, 20.009], [3.761, 1.086, 21.686], [2.003, 8.724, 23.696], [3.719, 1.296, 19.522], [7.947, 2.587, 18.558], [7.251, 1.086, 21.687], [0.256, 3.806, 21.873], [5.5, 8.727, 23.702], [2.007, 4.92, 22.162], [9.004, 6.283, 23.642], [5.506, 3.48, 23.688], [7.873, 10.392, 14.959], [3.876, 7.905, 14.705], [8.769, 9.35, 16.223], [2.394, 9.079, 14.626], [9.126, 10.493, 13.622], [0.253, 7.929, 17.846], [9.212, 3.154, 14.804], [3.364, 2.573, 17.69], [3.665, 0.172, 14.621], [4.138, 1.187, 13.114], [5.656, 4.12, 14.634], [0.781, 4.811, 14.53], [0.326, 1.859, 14.496], [0.346, 0.039, 18.093], [8.928, 6.423, 14.057], [6.227, 7.212, 13.202], [8.974, 4.045, 18.223], [4.813, 4.758, 13.125], [10.422, 6.447, 15.632], [0.644, 5.411, 17.86], [3.746, 5.124, 18.144], [5.52, 7.38, 14.977], [1.215, 10.039, 13.616]]}, "structure_after_r2SCAN": {"cell_angstrom": [10.5, 10.5, 29.0], "elements": "O O Si O O O O O O Si Si O Si Si Si O O O Si O O O Si O O O Si Si O O Si O O O Si O Si O O Si O O O O O Si O Si O Si Si O O Si Si Si O O O O O Si O O O O Si Si O O O O Hf O O Hf Hf O O Hf O O O Hf O O O O O O O O O Hf O O O Hf Hf O O Hf O Hf O O Hf O Hf O Hf O O O Hf O Hf Hf O O O O O Hf Hf O Hf Hf Hf Hf O O O O O O Hf O O O O Hf O O Ti O O Ti O O Eu O O Ti Ti O O O O O Ti O Eu O O Ti O", "tags": "01111011100000101111101111100001011011100010001001100011011011101101010121122121111122211211222211222111122221212111122222112112111111221122222211111111111111111111111", "positions_angstrom": [[4.499, 5.243, 8.122], [1.954, 2.681, 9.865], [4.772, 4.183, 11.687], [4.849, 9.137, 11.897], [2.326, 8.398, 11.819], [5.368, 9.921, 7.952], [7.312, 4.46, 13.814], [9.298, 10.466, 10.253], [8.008, 5.911, 11.409], [0.792, 3.009, 8.773], [7.914, 2.068, 6.499], [8.447, 5.785, 8.632], [2.76, 0.124, 5.758], [0.438, 2.083, 5.988], [7.819, 6.526, 9.916], [2.792, 8.955, 5.345], [1.57, 3.677, 12.337], [8.531, 7.972, 9.825], [0.656, 4.825, 12.984], [6.233, 6.526, 9.662], [10.162, 8.492, 11.822], [0.823, 3.657, 5.604], [3.625, 8.673, 10.912], [6.09, 1.15, 9.935], [7.519, 9.175, 11.801], [8.153, 1.992, 11.405], [0.1, 0.852, 13.423], [3.788, 9.513, 8.146], [1.086, 4.467, 8.054], [6.609, 2.054, 5.494], [2.963, 7.455, 6.176], [3.917, 7.374, 10.02], [4.731, 3.863, 5.868], [4.393, 2.749, 14.338], [4.699, 6.08, 9.511], [4.02, 1.155, 5.34], [2.211, 2.488, 11.453], [0.889, 6.166, 12.092], [0.088, 3.343, 18.305], [8.201, 5.135, 7.175], [9.337, 1.757, 5.745], [6.716, 5.608, 6.606], [0.175, 1.499, 11.863], [8.079, 3.522, 7.203], [2.84, 0.066, 7.377], [6.01, 0.874, 8.368], [4.108, 5.016, 10.538], [5.057, 2.26, 6.026], [9.622, 5.495, 6.405], [9.518, 1.514, 10.715], [6.568, 1.972, 11.245], [3.342, 8.028, 7.653], [1.396, 0.926, 5.298], [5.08, 5.308, 6.593], [0.965, 7.756, 12.444], [8.328, 5.488, 12.938], [7.493, 1.018, 7.689], [1.141, 7.777, 14.074], [3.832, 2.872, 11.746], [1.676, 6.366, 6.192], [6.187, 3.554, 11.204], [6.247, 8.811, 12.719], [9.926, 2.647, 9.618], [4.261, 6.503, 5.795], [3.423, 9.76, 9.721], [9.565, 4.36, 12.76], [0.707, 5.04, 6.542], [8.907, 9.051, 10.97], [0.707, 1.94, 7.57], [2.621, 1.013, 12.047], [5.08, 1.998, 7.639], [5.865, 1.253, 12.511], [8.916, 5.399, 22.051], [5.59, 8.122, 19.441], [9.006, 0.621, 19.942], [3.665, 2.812, 23.157], [7.165, 2.813, 23.159], [7.996, 1.577, 15.636], [5.414, 6.761, 23.532], [1.91, 9.562, 18.219], [2.027, 2.937, 19.791], [7.232, 10.377, 18.335], [9.023, 5.583, 19.873], [9.119, 9.697, 18.04], [0.161, 9.535, 21.775], [8.917, 3.957, 23.581], [3.664, 9.534, 21.772], [3.51, 0.53, 17.836], [5.432, 2.864, 19.152], [3.669, 6.813, 21.573], [5.333, 5.765, 15.704], [8.719, 8.089, 19.29], [7.159, 9.533, 21.774], [8.909, 10.647, 22.058], [7.163, 6.815, 21.573], [8.91, 1.513, 23.531], [1.885, 5.633, 19.968], [0.187, 7.03, 19.427], [5.412, 10.651, 22.062], [7.169, 4.284, 21.765], [1.914, 3.954, 23.575], [0.291, 1.721, 19.497], [5.268, 10.92, 19.902], [4.258, 1.749, 16.142], [5.646, 0.499, 16.444], [0.165, 6.815, 21.572], [5.417, 5.401, 22.05], [5.413, 1.516, 23.538], [0.161, 8.058, 23.162], [1.898, 8.134, 19.741], [3.663, 8.059, 23.161], [6.124, 8.254, 16.685], [8.909, 9.203, 23.586], [5.351, 5.625, 19.945], [1.892, 4.394, 18.38], [6.361, 9.602, 14.151], [7.106, 6.864, 19.51], [0.163, 2.811, 23.155], [1.912, 6.759, 23.528], [3.667, 4.283, 21.763], [1.913, 1.512, 23.528], [0.161, 1.564, 21.572], [7.095, 5.475, 18.073], [7.068, 1.503, 19.476], [7.159, 8.058, 23.162], [1.754, 9.488, 16.221], [5.317, 4.518, 17.907], [1.912, 10.646, 22.056], [5.325, 9.623, 17.875], [3.72, 7.081, 19.462], [3.61, 8.473, 17.992], [9.014, 4.869, 16.446], [5.683, 3.319, 16.33], [1.928, 10.912, 19.915], [3.67, 1.564, 21.574], [1.912, 9.202, 23.584], [3.675, 1.791, 19.429], [8.108, 2.964, 18.665], [7.16, 1.564, 21.575], [0.165, 4.284, 21.761], [5.41, 9.206, 23.59], [1.916, 5.398, 22.05], [8.913, 6.761, 23.53], [5.415, 3.959, 23.576], [7.896, 10.465, 14.968], [3.861, 8.158, 14.802], [8.802, 9.315, 16.13], [2.354, 9.305, 14.622], [9.085, 10.73, 13.579], [0.214, 8.375, 17.898], [9.182, 3.28, 14.91], [3.353, 3.089, 17.592], [3.546, 0.431, 14.637], [4.117, 1.34, 13.098], [5.598, 4.34, 14.614], [0.704, 5.005, 14.592], [0.366, 2.029, 14.46], [0.227, 0.454, 17.992], [8.857, 6.612, 13.946], [6.18, 7.302, 13.318], [8.979, 4.498, 18.189], [4.782, 4.956, 13.084], [10.267, 6.808, 15.619], [0.446, 5.806, 17.847], [3.604, 5.629, 18.034], [5.497, 7.593, 15.094], [1.15, 10.176, 13.543]]}, "run_times": ["melt and quench of 2 cells with the learned potential PET-MAD, 64 runs (167 atoms): 2,162 to 5,588 s each on 4 vCPUs (AMD EPYC, Intel Xeon).", "r²SCAN relaxation in VASP, 128 runs (167 atoms): 905 to 18,581 s each on 16 vCPUs (AMD EPYC, Intel Xeon).", "HSE06 single point in VASP, 4 runs (167 atoms): 1,545 to 2,309 s each on 16 vCPUs (AMD EPYC)."]}